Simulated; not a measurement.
{"step": "CHNH* → CNH* + H*", "face": "IrSi(011)", "about": "Part of a network of reactions for the thermal atomic layer deposition of IrSi on itself. The slab was cut from the crystal at rev-vdW-DF2's lattice (a = 5.556, b = 3.295, c = 6.265 Å), and is 7.4 Å thick, with its lowest 50% of atoms held and Si outermost. In rev-vdW-DF2 it had the lowest surface energy, by only 1 to 3%, of 38 endings of 9 low-index faces that aren't polar, each in its smallest cell, at chemical potentials midway between those of the film's equilibria with its two neighbouring solids. In rev-vdW-DF2's tests of this slab with Cl, CO and an adatom, a finer k-mesh than the energies' moved an energy of adsorption by up to 0.03 eV (1.6%), and more held layers by 0.07 eV (4.1%), where the percentages are of those energies' mean size.", "method": "Plane-wave PAW DFT in our DFT code. rev-vdW-DF2 made the structures and vibrations, from starts that learned potentials proposed, and r²SCAN+rVV10, optB88-vdW and RPBE are single points on those structures. optB88-vdW is close kin to rev-vdW-DF2, so their agreement shows little, and RPBE has no dispersion, so it binds large fragments too weakly. A star marks what is adsorbed. Each fragment is alone in its cell on a clean face, where a film that grows is crowded and rough. Energies are electronic, with no zero-point energy unless they say so. The slab is Ir48Si48, with its lowest 48 atoms held, in a cell of 1.57 nm² by 22.5 Å, with a dipole correction. Its k-mesh is 2×2 shifted for structures and 2×2 shifted for energies, which are extrapolated from a Gaussian smearing of 0.2 eV. Each energy had a search for lower electronic states. rev-vdW-DF2's also tested for a magnet, and the other methods have spin only where it found one. Wavenumbers are with the slab held still, so by the reduced mass the stretch of a bond to one of its atoms is too low, by up to about half where that atom is much the lighter. Reactants and products are each at their lowest found, and apart, from runs that aren't among those timed here. Atoms count as bonded within 1.22 times the sum of their covalent radii plus 0.1 Å, and hollows of different stacking aren't told apart.", "search": "The learned potential PET-MAD began 18 scans and 40 guesses with the bonds half made, and refined the lowest, which it also tried at 24 other places. Another learned potential climbed from 32 copies of the lowest tops. DFT tried 3 of the lowest paths, and a lower one may exist. Moves between sites and conformers are taken to be faster than the step. One calculator jumped between all these structures, which is the likely cause of any warning on its trajectory's energy.", "known_errors": ["Against 15 barriers of small molecules on Ru, Rh, Ir and NiAl, derived from measurements (three are those of functionals that match molecular beams, one of them RPBE), the mean absolute error was 0.41 eV (46% of the mean size) in rev-vdW-DF2, 0.50 (55%) in r²SCAN+rVV10, 0.35 (39%) in optB88-vdW and 0.16 (18%) in RPBE. On average rev-vdW-DF2 put the 7 from the gas 0.56 eV (77%) too low, the 5 splittings on the surface 0.29 eV (31%) too low and the 3 recombinations 0.28 eV (22%) too high. In rev-vdW-DF2, 29 differences between them of over 0.2 eV (0.87 on average) were 58% off, and 86% had the right sign. So rev-vdW-DF2 missed our pass mark (0.2 eV and 25%, with differences under 50% off and 85% right in sign). RPBE met it. Trends between faces are barely tested. No measured case had a halogen, a precursor or a large ligand, or was on Mo or a silicide.", "A random 162 steps were searched again on PET-MAD alone, about three times as hard and from another seed. In rev-vdW-DF2 its top was over 0.1 eV lower (about 14% of a typical barrier) in 24, and that much higher in 11. Only 10 of the lower ones were converged saddles that lead to the products, and those were at most 0.5 eV lower.", "As a test of the program alone, VASP made r²SCAN+rVV10 single points on the same structures for 1099 steps of smaller fragments without spin. Its barriers differed from our DFT code's by a mean 0.004 eV (0.6% of their mean size), and by at most 0.03."], "outcome": "The top is a saddle that was converged on DFT's forces, with a negative curvature along its mode. DFT relaxations from its two sides gave the structures before and after it. Those could stop at 0.05 eV/Å, so either may be a shelf and no true minimum.", "top_above_the_reactants_eV": {"rev-vdW-DF2": 1.17, "r²SCAN+rVV10": 1.29, "optB88-vdW": 1.21, "RPBE": 1.2, "range": "0.12 eV, 10% of their mean size (0.12 eV without RPBE)"}, "reaction_energy_eV": {"rev-vdW-DF2": 0.43, "r²SCAN+rVV10": 0.46, "optB88-vdW": 0.48, "RPBE": 0.48, "range": "0.05 eV, 11% of their mean size (0.05 eV without RPBE)", "signs": "agree"}, "rates": {"about": "By transition-state theory, at kT/h over the highest in free energy of the top and the two sides, with no tunnelling, diffusion or count of equivalent paths. Where two fragments meet, a constant is per site, and is to be multiplied by both coverages. The adsorbate's atoms vibrate harmonically on a rigid slab, with imaginary modes and those under 50 cm⁻¹ raised to that, which understates the entropy of what is loosely bound.", "°C": [200, 300, 400], "forward": {"rev-vdW-DF2_zero_point_change_to_the_top_eV": -0.16, "rev-vdW-DF2_prefactor_over_the_top_at_300_°C_per_s": "8.1e+12", "log10_rate_constant_per_s": {"rev-vdW-DF2": [2.1, 4.1, 5.5], "r²SCAN+rVV10": [0.8, 3.0, 4.5], "optB88-vdW": [1.6, 3.7, 5.1], "RPBE": [1.8, 3.8, 5.2], "range": [1.3, 1.1, 1.0], "range_without_RPBE": [1.3, 1.1, 1.0]}}, "backward": {"rev-vdW-DF2_zero_point_change_to_the_top_eV": -0.05, "rev-vdW-DF2_prefactor_over_the_top_at_300_°C_per_s": "8.6e+12", "log10_rate_constant_per_s": {"rev-vdW-DF2": [5.6, 6.9, 7.8], "r²SCAN+rVV10": [4.5, 6.0, 7.1], "optB88-vdW": [5.6, 6.9, 7.8], "RPBE": [5.7, 7.0, 7.9], "range": [1.2, 1.0, 0.8], "range_without_RPBE": [1.1, 0.9, 0.7]}}}, "in_rev-vdW-DF2": {"apart": {"CHNH*": "C to 1 Ir; N to 1 Si", "CNH*": "C to 2 Ir and 1 Si; N to 1 Si", "H*": "H to 1 Ir"}, "along_the_path": {"before": {"eV_against_the_top_on_the_structures_mesh": -1.17, "parting_C1–H2_Å": 1.1, "bonded": "C to 1 Ir; N to 1 Si"}, "top": {"eV_against_the_top_on_the_structures_mesh": 0.0, "parting_C1–H2_Å": 1.56, "bonded": "C to 2 Ir and 1 Si; H to 1 Ir; N to 1 Si"}, "after": {"eV_against_the_top_on_the_structures_mesh": -0.55, "parting_C1–H2_Å": 2.55, "bonded": "C to 2 Ir and 1 Si; H to 1 Ir; N to 1 Si"}}, "at_the_top": {"bonds_to_the_slab_Å": {"C1–Ir(s)": [1.99, 2.06], "C1–Si(s)": [2.4], "H2–Ir(s)": [1.69], "N3–Si(s)": [1.88]}, "own_bonds_Å": {"C1–N3": 1.32, "N3–H4": 1.03}, "bader_charge_e": -0.69, "bader_charges_e": {"C1": 0.29, "H2": 0.0, "N3": -1.38, "H4": 0.4}, "work_function_eV": {"clean": 4.95, "with_it": 4.65}, "d_band_centre_of_the_bonded_atoms_when_clean_eV": -2.11, "largest_move_of_a_slab_atom_Å": 0.46, "wavenumbers_cm-1": "826i 221 361 420 455 488 623 692 1205 1355 1784 3357", "structure_Å": "C1 0.00 0.00 0.81; H2 -0.99 0.99 1.49; N3 0.13 -1.10 1.54; H4 -0.60 -1.37 2.20; Ir(s) 1.10 0.20 -0.83; Ir(s) -1.39 1.18 -0.14; Si(s) 0.88 -2.13 0.16"}}, "run_times": ["a search for a fragment's poses with the learned potential PET-MAD (100 atoms): 169 s on 16 vCPUs (AMD EPYC).", "a search for a step's saddles with the learned potential PET-MAD (100 atoms): 910 s on 16 vCPUs (AMD EPYC).", "rev-vdW-DF2 search for a saddle and its ends in our DFT code, with the learned potential PET-MAD choosing the steps (100 atoms): 1,829 s on 16 vCPUs (Intel Xeon).", "rev-vdW-DF2 relaxation of a slab in our DFT code (96 atoms): 55 s on 16 vCPUs (AMD EPYC).", "rev-vdW-DF2 single point on a slab in our DFT code, with a search for lower electronic states, 3 runs (96 to 100 atoms): 24 to 808 s each on 16 vCPUs (AMD EPYC, Intel Xeon).", "r²SCAN+rVV10 single point on a slab in our DFT code, with a search for lower electronic states, 2 runs (96 to 100 atoms): 126 to 461 s each on 16 vCPUs (AMD EPYC, Intel Xeon).", "optB88-vdW single point on a slab in our DFT code, with a search for lower electronic states, 2 runs (96 to 100 atoms): 24 to 68 s each on 16 vCPUs (AMD EPYC, Intel Xeon).", "RPBE single point on a slab in our DFT code, with a search for lower electronic states, 2 runs (96 to 100 atoms): 22 to 38 s each on 16 vCPUs (AMD EPYC).", "searches for saddles and their ends with a learned potential, and not DFT (100 atoms): 5 s on one shared H100.", "rev-vdW-DF2 force constants of an adsorbate by finite differences in our DFT code (100 atoms): 1,173 s on 16 vCPUs (Intel Xeon)."]}